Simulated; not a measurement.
{"step": "CH3CH(CH3)OH* → CH3CH(CH3)O* + H*", "covered_by": "C6H6*, 3 in the cell, or 1.7 a nm²", "abbreviations": {"C6H6": "benzene, C6H6"}, "face": "Mo(110)", "about": "Part of a network of reactions for the thermal atomic layer deposition of Mo on itself. The slab was cut from the crystal at rev-vdW-DF2's lattice (a = 3.149 Å), and is 6.7 Å thick, with its lowest 50% of atoms held. In rev-vdW-DF2's tests of this slab with Cl, CO and an adatom, a finer k-mesh than the energies' moved an energy of adsorption by up to 0.03 eV (1.5%), a wider cell (where the site was the same) by 0.02 eV (0.8%), and more held layers by 0.02 eV (0.9%), where the percentages are of those energies' mean size. ", "method": "Plane-wave PAW DFT in our DFT code. rev-vdW-DF2 made the structures and vibrations, from starts that learned potentials proposed, and r²SCAN+rVV10, optB88-vdW and RPBE are single points on those structures. optB88-vdW is close kin to rev-vdW-DF2, so their agreement shows little. RPBE has no dispersion, so it binds large fragments too weakly, to the slab and to each other. A star marks what is adsorbed. Energies are electronic, with no zero-point energy unless they say so. PET-MAD ran with D3 dispersion. The slab is Mo100, with its lowest 50 atoms held, in a cell of 1.75 nm² by 25 Å, with a dipole correction. Its k-mesh is 2×2 shifted for structures and 3×3 for energies, which are extrapolated from a Gaussian smearing of 0.2 eV. Each energy had a search for lower electronic states. rev-vdW-DF2's also tested for a magnet, and the other methods have spin only where it found one. In a bond or a structure the slab's atoms are marked (s) and the layer's (l), and z is from the slab's highest atom under the layer alone. Atoms count as bonded within 1.22 times the sum of their covalent radii plus 0.1 Å, and hollows of different stacking aren't told apart. Wavenumbers are with the slab held still, so by the reduced mass the stretch of a bond to one of its atoms is too low, by up to about half where that atom is much the lighter. The layer is held still too, so the stretch of a heavy atom's bond to one of its light atoms can be several times too low. The layer's copies are spectators, and whatever the equation names is added to them. Every structure has that same count, which stay whole on the slab but are arranged anew, and its energy is taken against the layer alone, as its own search arranged it, which needn't be the lowest way. What is added can squeeze the spectators into the rest of a small cell, which can cost more than on a wide face at this coverage. Only a metal atom that is added, bare or in a complex, may bond to spectators, and not if one of its ligands is their like. Any other bond to one counts as another species, and so as another step. Whether such a layer would form, or last at a process's temperature, isn't tested here. Each reactant and product is at its lowest found, in a cell of its own with the whole layer.", "the_layer_alone_in_rev-vdW-DF2": {"copies_by_their_bonds": {"C to 1 Mo (×3); C to 2 Mo (×2); C to 3 Mo": 3}}, "search": "The learned potential PET-MAD began 18 scans and 40 guesses with the bonds half made, tried tops in 64 further arrangements of the spectators, and refined the lowest. DFT tried 3 of its lowest paths, and a lower one may exist. Moves between sites, of the spectators too, are taken to be faster than the step.", "known_errors": ["Against 15 barriers of small molecules on Ru, Rh, Ir and NiAl, derived from measurements (three are those of functionals that match molecular beams, one of them RPBE), the mean absolute error was 0.41 eV (46% of the mean size) in rev-vdW-DF2, 0.50 (55%) in r²SCAN+rVV10, 0.35 (39%) in optB88-vdW and 0.16 (18%) in RPBE. On average rev-vdW-DF2 put the 7 from the gas 0.56 eV (77%) too low, the 5 splittings on the surface 0.29 eV (31%) too low and the 3 recombinations 0.28 eV (22%) too high. In rev-vdW-DF2, 29 differences between them of over 0.2 eV (0.87 on average) were 58% off, and 86% had the right sign. So rev-vdW-DF2 missed our pass mark (0.2 eV and 25%, with differences under 50% off and 85% right in sign). RPBE met it. Trends between faces are barely tested. No measured case had a halogen, a precursor or a large ligand, or was on Mo or a silicide.", "That check is of clean faces. Among spectators only two values were checked, water's binding among O on Ru and CO's barrier to burning among O on Rh (with 0.44 of a layer, against the measured 0.5), and the mean absolute error was 0.18 eV (20% of the mean size) in rev-vdW-DF2, 0.33 (37%) in r²SCAN+rVV10, 0.18 (21%) in optB88-vdW and 0.27 (30%) in RPBE. These are too few for a pass.", "A lower arrangement may exist. A fragment that is no step's reactant has seldom had such a start.", "Of 161 random states and tops on covered faces, a search twice as long from another seed found one lower by over 0.1 eV for 29 (18%), by 1.12 eV at most, and only a higher one for 25. It found one for 1 of the 2 that had none.", "In 14 random cases with no spin in the narrower cells, VASP's r²SCAN+rVV10 gave the saddles' heights over their two ends within 0.008 eV of this program's on average (1.0% of their mean size), and 0.04 eV at worst."], "outcome": "The top is a saddle that was converged on DFT's forces, with a negative curvature along its mode. DFT relaxations from its two sides gave the structures before and after it. Those could stop at 0.05 eV/Å, so either may be a shelf and no true minimum.", "top_above_the_reactants_eV": {"covered": {"rev-vdW-DF2": 0.17, "r²SCAN+rVV10": 0.17, "optB88-vdW": 0.2, "RPBE": 0.32, "range": "0.15 eV, 70% of their mean size (0.03 eV without RPBE)"}, "clean": {"rev-vdW-DF2": 0.28, "r²SCAN+rVV10": 0.29, "optB88-vdW": 0.3, "RPBE": 0.37}}, "top_above_the_free_molecule_eV": {"covered": {"rev-vdW-DF2": -0.67, "r²SCAN+rVV10": -0.8, "optB88-vdW": -0.73, "RPBE": 0.56, "range": "1.36 eV, 197% of their mean size (0.13 eV without RPBE)", "signs": "differ, but only by RPBE's"}, "clean": {"rev-vdW-DF2": -0.75, "r²SCAN+rVV10": -0.9, "optB88-vdW": -0.78, "RPBE": 0.24}}, "rise_of_the_top_from_the_clean_face_eV": {"rev-vdW-DF2": 0.08, "r²SCAN+rVV10": 0.1, "optB88-vdW": 0.05, "RPBE": 0.33, "range": "0.28 eV, 200% of their mean size (0.05 eV without RPBE)", "signs": "agree"}, "rates": {"about": "By transition-state theory, at kT/h over the highest in free energy of the top and the two sides, with no tunnelling, diffusion or count of equivalent paths. Where two fragments meet, a constant is per site, and is to be multiplied by both coverages. The adsorbate's atoms vibrate harmonically on a rigid slab, with imaginary modes and those under 50 cm⁻¹ raised to that, which understates the entropy of what is loosely bound. They leave out the layer's own vibrations and the entropy of its arrangements. The products apart have no energy here, so no rise to them is counted.", "°C": [200, 300, 400], "forward": {"rev-vdW-DF2_zero_point_change_to_the_top_eV": -0.17, "rev-vdW-DF2_prefactor_over_the_top_at_300_°C_per_s": "5.8e+12", "log10_rate_constant_per_s": {"rev-vdW-DF2": [12.7, 12.8, 12.8], "r²SCAN+rVV10": [12.8, 12.8, 12.8], "optB88-vdW": [12.5, 12.6, 12.6], "RPBE": [11.2, 11.5, 11.8], "range": [1.6, 1.3, 1.0], "range_without_RPBE": [0.3, 0.2, 0.2]}}, "from_the_gas": {"about": "Of an ideal gas that is trapped at every collision, and then either leaves or takes this step, on 15 sites a nm². It assumes a free way to where the path begins, which may be a ready hole in the layer, so the real chance may be orders of magnitude lower.", "collisions_per_site_and_s_at_10_Pa": [10000.0, 9500.0, 8700.0], "log10_chance_per_collision_if_the_way_in_is_free": {"rev-vdW-DF2": [0.0, 0.0, 0.0], "r²SCAN+rVV10": [0.0, 0.0, 0.0], "optB88-vdW": [0.0, 0.0, 0.0], "RPBE": [-8.7, -7.8, -7.1], "range": [8.7, 7.8, 7.1], "range_without_RPBE": [0.0, 0.0, 0.0]}}}, "in_rev-vdW-DF2": {"apart": {"CH3CH(CH3)OH*": "O to 2 Mo", "H*": "H to 3 Mo"}, "along_the_path": {"before": {"eV_against_the_top_on_the_structures_mesh": -0.09, "parting_O11–H12_Å": 1.01, "bonded": "O to 2 Mo"}, "top": {"eV_against_the_top_on_the_structures_mesh": 0.0, "parting_O11–H12_Å": 1.18, "bonded": "O to 2 Mo"}, "after": {"eV_against_the_top_on_the_structures_mesh": -1.78, "parting_O11–H12_Å": 2.79, "bonded": "O to 3 Mo; H to 3 Mo"}}, "at_the_top": {"bonds_to_the_slab_Å": {"O11–Mo(s)": [2.29, 2.33]}, "own_bonds_Å": {"C1–C5": 1.52, "C5–C7": 1.52, "C5–O11": 1.47, "O11–H12": 1.18}, "bader_charge_e": -0.41, "bader_charges_e": {"C1": 0.03, "C5": 0.43, "C7": 0.0, "O11": -1.09}, "work_function_eV": {"the_layer_alone": 3.73, "with_it": 3.48}, "wavenumbers_cm-1": "1038i 25 56 73 143 162 208 235 284 387 420 488 727 772 881 905 912 1066 1122 1148 1268 1306 1316 1340 1354 1412 1423 1431 1447 2903 2914 2927 2973 2990 3000 3024", "to_the_nearest_spectators_Å": ["H2–H(l) 2.33", "H10–H(l) 2.39", "H3–H(l) 2.55"], "structure_Å": "C1 0.00 0.00 3.79; H2 -0.29 -1.06 3.73; H3 -0.78 0.60 3.29; H4 0.04 0.29 4.85; C5 1.34 0.24 3.12; H6 2.11 -0.42 3.56; C7 1.80 1.68 3.21; H8 1.91 1.98 4.26; H9 2.76 1.83 2.69; H10 1.05 2.35 2.73; O11 1.25 -0.18 1.71; H12 1.84 -1.16 1.42; Mo(s) -0.12 0.24 -0.08; Mo(s) 2.64 0.17 -0.12; H(l) -0.20 -3.03 2.49; H(l) -0.78 3.85 2.45; H(l) -3.03 0.43 2.12"}}, "notes": ["Some of the clean face's values are from a cell of another width.", "In RPBE the reactant lies above the free molecule at this structure, so barriers and rates from that state mean little there."], "doubts": ["The barrier to getting through the layer from the gas has no estimate here, and may be what limits this step."], "run_times": ["a search for a fragment's layers with the learned potential PET-MAD (172 atoms): 2,164 s on 16 vCPUs (Intel Xeon).", "anneals by molecular dynamics, and relaxations with a learned potential, and not DFT (136 atoms): 90 s on one shared H100.", "relaxations with a learned potential, and not DFT (136 atoms): 2 s on one shared H100.", "rev-vdW-DF2 relaxation of a slab in our DFT code, 4 runs (136 atoms): 226 to 452 s each on 16 vCPUs (AMD EPYC).", "rev-vdW-DF2 single point on a slab in our DFT code, with a search for lower electronic states, 3 runs (136 to 148 atoms): 68 to 849 s each on 16 vCPUs (AMD EPYC).", "a search for a fragment's poses with the learned potential PET-MAD (112 atoms): 596 s on 16 vCPUs (AMD EPYC).", "a search for a step's saddles with the learned potential PET-MAD, 2 runs (112 to 148 atoms): 1,681 to 2,062 s each on 16 vCPUs (Intel Xeon).", "a search for a fragment's poses among spectators with the learned potential PET-MAD (148 atoms): 922 s on 16 vCPUs (AMD EPYC).", "rev-vdW-DF2 search for a saddle and its ends in our DFT code, with the learned potential PET-MAD choosing the steps (148 atoms): 3,895 s on 16 vCPUs (Intel Xeon).", "r²SCAN+rVV10 single point on a slab in our DFT code, with a search for lower electronic states, 2 runs (136 to 148 atoms): 278 to 365 s each on 16 vCPUs (AMD EPYC).", "optB88-vdW single point on a slab in our DFT code, with a search for lower electronic states, 2 runs (136 to 148 atoms): 112 to 166 s each on 16 vCPUs (AMD EPYC, Intel Xeon).", "RPBE single point on a slab in our DFT code, with a search for lower electronic states, 2 runs (136 to 148 atoms): 104 to 124 s each on 16 vCPUs (AMD EPYC, Intel Xeon).", "rev-vdW-DF2 force constants of an adsorbate by finite differences in our DFT code, 2 runs (148 atoms): 1,661 to 1,840 s each on 16 vCPUs (AMD EPYC, Intel Xeon)."]}